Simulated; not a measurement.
{"series": "Rh(hfac)(CO)2* → Rh(hfac)(CO)* + CO* (hfac is hexafluoroacetylacetonate, C5HO2F6) on Rh(211)", "what_changes": "the layer that covers the face", "about": "These values are gathered from the members' own records, and the series may have further members that aren't given here. A pair of members is compared in the methods that have both. The methods disagree on it if two put it in opposite orders, each by more than any stated margin, and it's otherwise too close to tell if one is within that margin. Signs are counted likewise. A percentage is null where the mean size is within the margin. Agreement between methods doesn't show that they're right.", "quantities": [{"quantity": "the top above the free molecule, in eV", "methods_and_checks": ["Plane-wave PAW DFT. rev-vdW-DF2 made the structures and vibrations, from starts that learned potentials proposed, and r²SCAN+rVV10, optB88-vdW and RPBE are single points on those structures. optB88-vdW is close kin to rev-vdW-DF2, so their agreement shows little. RPBE has no dispersion, so it binds large fragments too weakly, to the slab and to each other. A star marks what is adsorbed. Energies are electronic, with no zero-point energy unless they say so. PET-MAD ran with D3 dispersion. A covered cell keeps its whole layer, and no barrier to getting through that is counted. Against 15 barriers of small molecules on Ru, Rh, Ir and NiAl, derived from measurements (three are those of functionals that match molecular beams, one of them RPBE), the mean absolute error was 0.41 eV (46% of the mean size) in rev-vdW-DF2, 0.50 (55%) in r²SCAN+rVV10, 0.35 (39%) in optB88-vdW and 0.16 (18%) in RPBE. On average rev-vdW-DF2 put the 7 from the gas 0.56 eV (77%) too low, the 5 splittings on the surface 0.29 eV (31%) too low and the 3 recombinations 0.28 eV (22%) too high. In rev-vdW-DF2, 29 differences between them of over 0.2 eV (0.87 on average) were 58% off, and 86% had the right sign. So rev-vdW-DF2 missed our pass mark (0.2 eV and 25%, with differences under 50% off and 85% right in sign). RPBE met it. Trends between faces are barely tested. No measured case had a halogen, a precursor or a large ligand, or was on Mo or a silicide. That check is of clean faces. Among spectators only two values were checked, water's binding among O on Ru and CO's barrier to burning among O on Rh (with 0.44 of a layer, against the measured 0.5), and the mean absolute error was 0.18 eV (20% of the mean size) in rev-vdW-DF2, 0.33 (37%) in r²SCAN+rVV10, 0.18 (21%) in optB88-vdW and 0.27 (30%) in RPBE. These are too few for a pass."], "members": [{"member": "none", "rev-vdW-DF2": -3.77, "r²SCAN+rVV10": -4.64, "optB88-vdW": -3.74, "RPBE": -0.91}, {"member": "hfac*, 2 in the cell, or 1.1 a nm² (hfac is hexafluoroacetylacetonate, C5HO2F6)", "rev-vdW-DF2": -3.23, "r²SCAN+rVV10": -4.22, "optB88-vdW": -3.24, "RPBE": 0.76}, {"member": "Si*, 8 in the cell, or 4.5 a nm²", "note": "The reactants are still whole on both sides of this saddle, so it only changes how they're bound.", "rev-vdW-DF2": -3.18, "r²SCAN+rVV10": -4.05, "optB88-vdW": -3.1, "RPBE": -0.21}, {"member": "Al*, 10 in the cell, or 5.6 a nm²", "note": "Its own record lists doubts.", "rev-vdW-DF2": -5.22, "r²SCAN+rVV10": -5.92, "optB88-vdW": -5.3, "RPBE": -2.52}, {"member": "CH3*, 10 in the cell, or 5.6 a nm²", "rev-vdW-DF2": -1.51, "r²SCAN+rVV10": -2.31, "optB88-vdW": -1.44, "RPBE": 2.54}, {"member": "CO*, 10 in the cell, or 5.6 a nm²", "rev-vdW-DF2": -2.28, "r²SCAN+rVV10": -3.28, "optB88-vdW": -2.22, "RPBE": 2.01}, {"member": "NH*, 10 in the cell, or 5.6 a nm²", "rev-vdW-DF2": -2.5, "r²SCAN+rVV10": -3.07, "optB88-vdW": -2.63, "RPBE": -0.46}, {"member": "O*, 10 in the cell, or 5.6 a nm²", "rev-vdW-DF2": -1.92, "r²SCAN+rVV10": -2.56, "optB88-vdW": -1.99, "RPBE": 0.47}, {"member": "H*, 18 in the cell, or 10.1 a nm²", "rev-vdW-DF2": -2.89, "r²SCAN+rVV10": -3.83, "optB88-vdW": -2.71, "RPBE": 0.26}, {"member": "B*, 20 in the cell, or 11.2 a nm²", "rev-vdW-DF2": -3.13, "r²SCAN+rVV10": -3.8, "optB88-vdW": -3.14, "RPBE": -0.47}], "agreement": {"margin": 0.05, "all methods but RPBE": {"on_each_member's_sign": {"agree": 10, "disagree": 0}, "on_each_pair's_order": {"agree": 41, "disagree": 1, "too_close_to_tell": 3}}, "all methods": {"on_each_member's_sign": {"agree": 5, "disagree": 5}, "on_each_pair's_order": {"agree": 33, "disagree": 10, "too_close_to_tell": 2}}, "r²SCAN+rVV10 against rev-vdW-DF2": {"on_each_member's_sign": {"agree": 10, "disagree": 0}, "on_each_pair's_order": {"agree": 41, "disagree": 1, "too_close_to_tell": 3}, "mean_difference": -0.805, "mean_absolute_difference_as_percent_of_the_mean_size": 27.2, "mean_absolute_difference_in_changes_between_members_as_percent_of_their_mean_size": 15.5}, "optB88-vdW against rev-vdW-DF2": {"on_each_member's_sign": {"agree": 10, "disagree": 0}, "on_each_pair's_order": {"agree": 43, "disagree": 0, "too_close_to_tell": 2}, "mean_difference": 0.012, "mean_absolute_difference_as_percent_of_the_mean_size": 2.4, "mean_absolute_difference_in_changes_between_members_as_percent_of_their_mean_size": 9.1}, "RPBE against rev-vdW-DF2": {"on_each_member's_sign": {"agree": 5, "disagree": 5}, "on_each_pair's_order": {"agree": 35, "disagree": 7, "too_close_to_tell": 3}, "mean_difference": 3.11, "mean_absolute_difference_as_percent_of_the_mean_size": 105.0, "mean_absolute_difference_in_changes_between_members_as_percent_of_their_mean_size": 74.9}}}]}